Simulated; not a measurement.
{"formula": "Sb2TeS5", "space_group": "Cmcm", "property": "one free layer's structure and bands, and the energy to peel it off the crystal", "method": {"name": "r²SCAN+rVV10, with HSE06 for the gap that is marked so", "program": "dft", "known_error": "In our tests its exfoliation energies lay within the wide scatter of measurements for three crystals and 35% under the one measurement for a fourth, the gaps of 11 monolayers were on average a fifth narrower than tunnelling spectra give on a substrate (which itself narrows them), and the ionisation energies of three dichalcogenides were within 0.15 eV of the usual values on a substrate, so that with the narrow gaps their affinities came out 0.4 to 0.6 eV too large, while wide-gap BN's ionisation energy was 1.5 eV too small. Those tests were all without HSE06."}, "notes": ["X lies along the layer's a, and Y along its b.", "The layer's other figures leave out spin–orbit coupling.", "The shortest contact between the crystal's layers is S–S.", "The layer was relaxed with about 14 Å of vacuum between its images, keeping its symmetry, and wasn't tested for distortions or unstable vibrations. Its cell is converged to about 0.3% by its stress, with any steps made between relaxations in fixed cells.", "The space group and the ground state are the bulk crystal's, as are the sizes of the errors in the later notes, though their warnings about the method hold for the layer too.", "The remaining notes are on the crystal's structure and ground state.", "Without spin–orbit coupling, a narrow gap in r²SCAN+rVV10 of a compound of Sb, Te, Hg or Tl can be too wide as well as too narrow."], "caution": "Some of these results are doubtful; see the notes after them.", "values": {"exfoliation_energy_meV_per_Å2": 16.5, "exfoliation_energy_meV_per_atom": 68, "exfoliation_energy_from_a_better_stacking_meV_per_Å2": 23.6, "layer_band_gap_eV": 0.94, "layer_gap_is_direct": null, "layer_least_direct_gap_eV": 0.96, "layer_least_direct_gap_at": "a point near X", "layer_band_gap_hse06_eV": 1.18, "layer_band_gap_with_spin_orbit_eV": 0.92, "layer_ionisation_energy_eV": 5.85, "layer_electron_affinity_eV": 4.91, "layer_magnetic_order": "none", "layer_thickness_between_outermost_nuclei_Å": 5.69, "layer_strain_when_freed_percent": {"least": -2.4, "greatest": 0.0}, "layer_spacing_in_the_crystal_Å": 7.19, "shortest_contact_between_layers_Å": 3.18}, "structure": {"free_layer": {"layer_group_in_its_standard_setting": "pmmn", "cell": {"a": 5.374, "b": 12.07, "gamma": 90.0}, "columns": ["element", "x", "y", "height_Å"], "atoms": [["Sb", 0.75, 0.0677, -1.205], ["Sb", 0.75, 0.4323, -1.205], ["Sb", 0.25, 0.5677, 1.205], ["Sb", 0.25, 0.9323, 1.205], ["Te", 0.75, 0.75, -1.308], ["Te", 0.25, 0.25, 1.308], ["S", 0.75, 0.6034, -2.844], ["S", 0.75, 0.8966, -2.844], ["S", 0.25, 0.0485, -0.79], ["S", 0.25, 0.4515, -0.79], ["S", 0.25, 0.75, -0.622], ["S", 0.75, 0.25, 0.622], ["S", 0.75, 0.5485, 0.79], ["S", 0.75, 0.9515, 0.79], ["S", 0.25, 0.1034, 2.844], ["S", 0.25, 0.3966, 2.844]], "relaxed_in": "r²SCAN+rVV10"}, "bulk_crystal": {"cell": {"a": 5.376, "b": 14.383, "c": 12.362}, "sites": [["Sb", "8f", 0, 0.1677, 0.0648], ["Te", "4c", 0, 0.8305, 0.25], ["S", "4c", 0, 0.289, 0.25], ["S", "8f", 0, 0.0589, 0.609], ["S", "8f", 0, 0.3082, 0.5488]], "relaxed_in": "r²SCAN+rVV10", "starting_structure": "a calculated one from the Alexandria database"}}, "ground_state": {"method": "r²SCAN+rVV10", "program": "dft", "energy_above_hull_meV_per_atom": 120, "magnetic_order": "none"}, "notes_on_the_results": {"notes": ["By an estimate from runs of rigid layers, the crystal would gain 7.2 meV/Å² by sliding its layers to another stacking.", "The layer's gap comes out indirect, with its valence top at S and its conduction bottom at a point near X, but by under 0.1 eV, too little for the method to settle.", "In HSE06, by the DFT code, at the same positions and without spin–orbit coupling, the layer's gap is 1.18 eV, direct or nearly so. The crystal's gap in HSE06 is 0.68 eV.", "In the DFT code's r²SCAN+rVV10, the layer's gap is 0.92 eV with spin–orbit coupling and 0.94 eV without."]}, "run_times": {"this_property": ["r²SCAN+rVV10 single point, 66 runs (16 atoms, 108 k-points): 6 to 21 s each on 16 vCPUs (AMD EPYC), summing to 14 min.", "r²SCAN+rVV10 single point, 3 runs (16 atoms, cell with vacuum): from 21 s (12 k-points) to 26 s (18 k-points) on 4 vCPUs (AMD EPYC), summing to 71 s.", "r²SCAN+rVV10 relaxation in a fixed cell, 5 runs (16 atoms, 18 k-points, cell with vacuum): from 14 s (5 steps) to 22 s (7 steps) on 16 vCPUs (AMD EPYC), summing to 83 s.", "r²SCAN+rVV10 single point with band energies, 12 runs (16 atoms, 18 k-points, cell with vacuum): from 12 s (bands at 16 k-points) to 24 s (bands at 46 k-points) on 16 vCPUs (AMD EPYC), summing to 3.5 min.", "HSE06 single point with band energies, 2 runs (16 atoms, bands at 2 k-points): 23 s (4 k-points, cell with vacuum) and 32 s (40 k-points) on 32 vCPUs (AMD EPYC).", "r²SCAN+rVV10+SOC single point with band energies (16 atoms, 12 k-points, bands at 16 k-points, cell with vacuum): 69 s on 16 vCPUs (AMD EPYC).", "Together these used 6.0 vCPU-hours."]}}